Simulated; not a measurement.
{"formula": "CsRbHg2Cl6", "space_group": "C2/c", "property": "Bader charges", "method": {"name": "r²SCAN+rVV10, with Bader's analysis of the density", "program": "our DFT code", "known_error": "In our tests on over 100 crystals, our DFT code's and VASP's mean charges of an element differed by 0.01 e in the median, and by about 0.3 e at most, in perchlorates, where our DFT code's match a calculation with all the electrons."}, "notes": ["Sites are numbered by element in the order of the structure's list, and are given only where an element's atoms differ by 0.05 e or more.", "A Bader charge is not an oxidation state: in a salt it's usually smaller, and in an alloy it also counts how the atoms share the space.", "Our own script averages the atoms' charges, and gives any maximum of the density on a bond between two like atoms of a non-metal or metalloid to those atoms.", "The values leave out spin–orbit coupling.", "The remaining notes are on the crystal's structure and ground state.", "The gap of a halide in r²SCAN+rVV10 is typically 25 to 35% too narrow, by our tests."], "structure": {"cell": {"a": 10.808, "b": 14.625, "c": 9.988, "beta": 105.87}, "sites": [["Cs", "4e", 0, 0.0605, 0.25], ["Rb", "4e", 0, 0.5883, 0.25], ["Hg", "8f", 0.1694, 0.3537, 0.3822], ["Cl", "8f", 0.0529, 0.3834, 0.0941], ["Cl", "8f", 0.2113, 0.0002, 0.5686], ["Cl", "8f", 0.238, 0.2917, 0.6703]], "relaxed_in": "r²SCAN+rVV10", "starting_structure": "a calculated one from the Alexandria database"}, "values": {"mean_charges_e": {"Cs": 0.89, "Rb": 0.88, "Hg": 0.89, "Cl": -0.59}, "charges_of_unlike_sites_e": {"Cl1": -0.58, "Cl2": -0.62, "Cl3": -0.57}, "mean_basin_volumes_Å3": {"Cs": 38.7, "Rb": 28.0, "Hg": 22.8, "Cl": 33.4}}, "ground_state": {"method": "r²SCAN+rVV10", "program": "our DFT code", "energy_above_hull_meV_per_atom": 81, "magnetic_order": "none"}, "notes_on_the_results": {"notes": ["The basins leave out 18% of the cell, where the density is under 0.001 electrons per bohr³."]}, "run_times": {"this_property": ["Our DFT code, r²SCAN+rVV10 single point with Bader charges (20 atoms, 63 k-points): 12 s on 16 vCPUs (AMD EPYC)."]}}